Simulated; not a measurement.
{"formula": "PbO2", "space_group": "Pnma", "property": "dielectric response", "method": {"name": "r²SCAN perturbation theory, at 0 K", "program": "dft", "known_error": "In our tests against measurements, in r²SCAN, electronic permittivities were typically 5% off (81 crystals)."}, "notes": ["HSE06, or a U, can also open a gap in a crystal that is really a metal, and an insulator's response then doesn't apply to it.", "The remaining notes are on the crystal's structure and ground state.", "The ground state's two gaps alone don't show whether spin–orbit coupling has inverted the bands."], "caution": "The crystal's structure or ground state is in some doubt; see the notes after the results.", "values": {"static_permittivity": null, "electronic_permittivity": null, "ionic_permittivity": null, "refractive_index": null, "principal_refractive_indices": null, "birefringence": null, "reflectance_below_the_gap": null, "electronic_polarisability_Å3_per_formula_unit": null, "static_permittivity_tensor": null, "electronic_permittivity_tensor": null, "born_charges_e": null, "infrared_active_frequencies_cm-1": null, "permittivity_that_each_adds": null, "other_optical_frequencies_cm-1": null, "highest_polar_longitudinal_frequency_cm-1": null}, "structure": {"cell": {"a": 8.089, "b": 3.512, "c": 5.632}, "sites": [["Pb", "4c", 0.1642, 0.25, 0.1501], ["O", "4c", 0.3641, 0.25, 0.8819], ["O", "4c", 0.39, 0.25, 0.3957]], "relaxed_in": "r²SCAN", "starting_structure": "a calculated one from the Materials Project"}, "ground_state": {"method": "r²SCAN", "program": "dft", "energy_above_hull_meV_per_atom": 65, "magnetic_order": "none"}, "notes_on_the_results": {"notes": ["No permittivity is given. In r²SCAN the crystal has no gap, so it screens a steady field completely.", "The crystal has no gap in r²SCAN, and a separate run found one of 0.47 eV in HSE06. Band gap in HSE06, with spin–orbit coupling: 0.49 eV, against 0.47 eV without it. With it the least direct gap is 0.69 eV.", "The remaining notes are on the crystal's structure and ground state.", "The crystal lies 65 meV per atom above another structure of this formula, a measured one (COD 9014175) in space group P4_2/mnm.", "The ground state's bands, in r²SCAN, touch or overlap only slightly, and that functional can close a real gap."]}}